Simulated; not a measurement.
{"formula": "Li4Sr3P4", "space_group": "Immm", "property": "orbital make-up of the electronic states", "method": {"name": "r²SCAN, with Löwdin's projections of the states", "program": "our DFT code", "known_error": "In our tests on 61 crystals, our DFT code and VASP agreed within 0.05 eV on a centre and 1 point on a share nine times in ten, but another choice of orbitals often changes a share by 10 to 60% of itself, and typically moves a centre by 0.1 eV, or by 0.3 for an early metal's d and 0.7 for a metal's p."}, "notes": ["Our DFT code projects the states on free atoms' orbitals, made orthogonal by Löwdin's method, and our own script averages over energy, so counts and shares are approximate.", "A shell's centre is the mean energy of the middle 80% of its filled states, over all its element's atoms, and its marks are the means around their 10% and 90% points. Its count includes its share of the bonds, so a formally empty shell has one too.", "Energies are from the valence-band top, and states are counted down to −17 eV. A shell may have gaps between its marks, so its centre is a mean and needn't be a level. Weight in a distant band can pull a mark far out, and the centre too.", "The shares of the highest filled and the lowest empty state are means over any states that are degenerate with them. Those within 0.3 eV can differ, since a flatter band nearby can outweigh that state.", "The rest of the states lies in shells that aren't named, such as most elements' outer s, or in no orbital, as between the atoms. Most metals' empty p shells aren't projected on, so their neighbours' counts and shares take in part of that weight.", "The empty d shell of Sr is projected on for the shares, and not for the counts.", "The d shell of Sr is wide enough to take in part of the neighbours' states, so its weight in the filled states can be too high."], "caution": "The crystal's structure or ground state is in some doubt; see the notes after the results.", "structure": {"cell": {"a": 4.406, "b": 6.802, "c": 14.655}, "sites": [["Li", "8l", 0, 0.3046, 0.323], ["Sr", "2a", 0, 0, 0], ["Sr", "4j", 0.5, 0, 0.3695], ["P", "4h", 0, 0.1671, 0.5], ["P", "4i", 0, 0, 0.2117]], "relaxed_in": "r²SCAN", "starting_structure": "a calculated one, made by putting other elements into a structure from the Materials Project or the Crystallography Open Database and relaxing it with the learned potential PET-OMat"}, "values": {"filled_shells": {"P 3p": {"electrons_per_atom": 4.7, "centre_eV": -2.04, "lower_mark_eV": -3.7, "upper_mark_eV": -0.8}}, "shares_within_0.3_eV_of_the_valence_band_top_percent": {"P 3p": 87, "Sr 4d": 10, "the rest": 3}, "shares_within_0.3_eV_of_the_conduction_band_bottom_percent": {"Sr 4d": 52, "P 3p": 28, "the rest": 20}, "shares_of_the_highest_filled_state_percent": {"P 3p": 95, "Sr 4d": 3, "the rest": 2}, "shares_of_the_lowest_empty_state_percent": {"Sr 4d": 54, "P 3p": 26, "the rest": 20}}, "ground_state": {"method": "r²SCAN", "program": "our DFT code", "energy_above_hull_meV_per_atom": 0, "magnetic_order": "none"}, "notes_on_the_results": {"notes": ["The remaining notes are on the crystal's structure and ground state.", "In r²SCAN, a gap as narrow as this crystal's is often half the real one, or less."]}, "run_times": {"this_property": ["Our DFT code, r²SCAN single point with density of states, 2 runs (11 atoms, 7×7×7 k-mesh, 13×13×13 k-mesh for the density of states): 17 to 19 s each on 16 vCPUs (AMD EPYC).", "Of these, the runs added for the analysis of the shells (methods run: r²SCAN) used 5.1 vCPU-minutes.", "Of these, the runs added for the analysis of the band edges (methods run: r²SCAN) used 4.5 vCPU-minutes.", "A calculation may also rest on runs that weren't added for it."]}}